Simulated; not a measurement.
{"formula": "EuAuSb", "space_group": "P6_3/mmc", "property": "the elastic constants, and the bulk, shear and Young's moduli, in a hybrid", "method": {"name": "small strains in a hybrid, starting from the crystal as relaxed in r²SCAN0", "program": "dft", "run_in": "r²SCAN0", "by_quantity": ["bulk modulus: r²SCAN0, Hill's mean"], "in_general": "The crystal is strained slightly along each independent direction, in the hybrid that relaxed it and its own magnetic order. Each cell's atoms are relaxed on a coarse k-mesh, and r²SCAN's change of stress on a fine one corrects for that, except in a magnetic or correlated insulator, or where a strain nearly closes r²SCAN's gap. The moduli are Hill's means at 0 K. The DFT code relaxes the crystal and each strained cell's atoms, and gives the stresses. Our own scripts combine them and fit the constants.", "caveats": ["Those differ slightly, which adds to the error of any difference between the runs, and can by itself fail a check."]}, "caution": "Some of these results are doubtful; see the notes after them.", "structure": {"cell": {"a": 4.686, "c": 8.632}, "sites": [["Eu", "2a", 0, 0, 0], ["Au", "2c", "1/3", "2/3", 0.25], ["Sb", "2d", "1/3", "2/3", 0.75]], "relaxed_in": "r²SCAN0", "starting_structure": "a measured one from the Crystallography Open Database"}, "values": {"bulk_modulus_in_GPa": 59, "shear_modulus_in_GPa": 36, "Young's_modulus_in_GPa": 90}, "notes_on_the_results": {"notes": ["The DFT code strained the relaxed crystal in r²SCAN0. Its largest moment is 6.98 μB. Its stresses are corrected for a coarse k-mesh by runs of r²SCAN. r²SCAN has next to no gap there, so a second coarse mesh checks that correction. With unscreened exchange a metal's shear constants may be further off.", "Elastic constants in GPa (atoms relaxed under strains of about 2%, x along a and y in the plane of a and b): C₁₁ = 152, C₁₂ = 62.8, C₁₃ = 23.4, C₃₃ = 66.9, C₄₄ = 28.1.", "A polycrystal, by Hill's mean: bulk modulus 58.8 GPa, shear modulus 36.0 GPa, Young's modulus 89.6 GPa, Poisson's ratio 0.25.", "With 144 k-points on the coarse mesh in place of 81, the bulk and shear moduli are 58.5 and 35.7 GPa, and single strains' stiffnesses move by up to 4%.", "Held at r²SCAN0's lattice and not its own, and with its atoms relaxed, r²SCAN gives a bulk modulus of 53.9 GPa and a shear modulus of 27.2 GPa."], "on_the_method": {"caveats": ["The DFT code strained the relaxed crystal in r²SCAN0. Its largest moment is 6.98 μB. Its stresses are corrected for a coarse k-mesh by runs of r²SCAN.", "r²SCAN has next to no gap there, so a second coarse mesh checks that correction. With unscreened exchange a metal's shear constants may be further off.", "With 144 k-points on the coarse mesh in place of 81, the bulk and shear moduli are 58.5 and 35.7 GPa, and single strains' stiffnesses move by up to 4%."]}}, "run_times": {"this_calculation": ["r²SCAN relaxation in a fixed cell for the elastic constants, 5 runs (6 atoms, 1,800 k-points, spin-polarised): from 26 s (1 step) to 11 min (5 steps) on 16 vCPUs, summing to 19 min.", "r²SCAN0 relaxation in a fixed cell for the elastic constants, 5 runs (6 atoms, 81 k-points, spin-polarised): from 88 s (1 step) to 13 min (6 steps) on 16 vCPUs, summing to 27 min.", "r²SCAN single point for the elastic constants, 9 runs (6 atoms, spin-polarised): from 14 s (81 k-points) to 37 s (144 k-points) on 4 vCPUs (AMD EPYC), summing to 4.0 min.", "r²SCAN single point for the elastic constants, 5 runs (6 atoms, 1,800 k-points, spin-polarised): 31 s to 2.8 min each on 16 vCPUs, summing to 6.8 min.", "r²SCAN0 single point for the elastic constants, 4 runs (6 atoms, 144 k-points, spin-polarised): 2.8 to 6.5 min each on 16 vCPUs, summing to 15 min.", "Together these used 18 vCPU-hours."]}}